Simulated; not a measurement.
{"film": "Co", "face": "Co(0001)", "precursor": "CoCp(CO)2", "co_reactants": ["HCOOH"], "abbreviations": {"CpH": "cyclopentadiene, C5H6", "Cp": "cyclopentadienyl, C5H5"}, "about": "A calculated cycle of thermal atomic layer deposition (ALD), in growth on one face of the film itself, so it says nothing of nucleation on another material. Its values are calculated, and use a measurement only where they say so. The precursor and the process may never have been tried, and volatility wasn't calculated. * marks an adsorbed species, (g) a gas and (s) a solid. Formulas show which atoms are joined, and no multiple bonds.", "caveat": "In rev-vdW-DF2's tests of this slab with Cl, CO and an adatom, a finer k-mesh than the energies' moved an energy of adsorption by up to 0.02 eV (1.2%), a wider cell (where the site was the same) by 0.01 eV (0.7%), and more held layers by 0.02 eV (0.9%), where the percentages are of those energies' mean size. r²SCAN+rVV10 makes the clean slab a stronger magnet than rev-vdW-DF2 does (1.80 μB an atom against 1.67), and can stand apart on it: counted from CH₄ and H₂, it puts a C atom 0.67 eV higher, against at most 0.13 on the pure metals without spin.", "series": ["Thermal ALD on Co(0001) with HCOOH, in which the metal's precursor changes", "Thermal ALD on Co(0001) from CoCp(CO)2, in which the co-reactant changes", "Thermal ALD from CoCp(CO)2 and HCOOH, in which the film or its face changes"], "conditions": "CoCp(CO)2 at 10 Pa for 2 s, then HCOOH at 100 Pa for 10 s, each followed by 5 s in vacuum.", "method": {"slab": "The slab was cut from the crystal at rev-vdW-DF2's lattice (a = 2.478, c = 4.003 Å), and is 6.0 Å thick, with its lowest 50% of atoms held. It's a magnet in rev-vdW-DF2, with up to 1.7 μB on an atom, and the learned potentials that proposed its structures take no spin.", "dft": "Plane-wave PAW DFT in our DFT code. Each adsorbed fragment and each step was calculated alone on a slab about 11 to 14 Å wide. Learned potentials proposed poses and paths, and rev-vdW-DF2 gave the structures and the adsorbates' harmonic vibrations. r²SCAN+rVV10, optB88-vdW and RPBE are single points on those. optB88-vdW is close kin to rev-vdW-DF2, so their agreement shows little. RPBE has no dispersion, and can leave a molecule unbound on those structures, which acts as a false barrier to its landing, so its kinetics means little for bulky precursors.", "network": "The steps were listed by rule: the loss of each ligand, the scissions of small fragments, chosen transfers of H and of ligands, and the ways to volatile products. A step outside that list may be faster. A metal complex or silane that any of our cycles doses is taken only in the pose in which it lands, even where a step makes it on the face. Some have a form that is lower by 0.2 to about 2 eV, so such a step can be far too slow. A larger ligand breaks down only by the one or two routes that a rough search with the learned potential PET-MAD found easiest, and takes H in one order. That choice matters: for one Ru precursor, adding other cycles' carbon fragments cut the growth 7 to 600 times, and the precursor's own deposition thousands of times.", "rates": "Harmonic transition-state theory, on the adsorbates' own modes less a saddle's lowest, with those under 50 cm⁻¹ raised to that, and ideal gases with their full entropy. There's no tunnelling, and equivalent paths count once. Diffusion and a molecule's landing in its adsorbed state are assumed to have no barrier. An atom joins or leaves a solid, with no barrier, as a bare adatom. On a flat face a lone one usually lies well above the solid, so the last ligand may leave more easily at a real step or island. A metal atom can also do so with one of the face's O, as at a kink, and in a further run with one halogen. Either can give etching, which may or may not be real. Where DFT's layers of a compound film's own elements, or of Al or Zn, gather into islands, atoms also pass straight between those and the solids, which can speed etching as well as growth, though a step's values are a lone adatom's. Other atoms first have to leave theirs.", "simulation": "Our own mean-field rate equations, with 15 sites a nm² and nothing fitted to measurements, ran from the clean face for up to 100 cycles. Residues can go on building up for thousands, so even a growth that isn't marked as still changing may later fall, or stop. By-products never return, one with a metal, Si or B but no C or H leaves no faster than its vapour pressure in that functional allows (where it isn't also a reactant, and the calculated solids and 100 Pa of O2 can make it up; RPBE's is often many powers of ten above the others', and can give false etching), and the face keeps its structure. In a cycle, residues stay on top and block the face, and a solid that their chemical potentials favour is only noted. The precursor was also run by itself, on the steps that all its cycles on this face share, and once more with its metal's carbides, nitrides, oxides and phosphides free to grow and one atomic layer of the film within reach. Any carbon of its own can also become graphite, with no barrier, in a third such run, and in no other. In those three its own O, and its N except on a nitride, are crowded as its other fragments are. No other solid has a surface of its own, so the model can miss the growth of an oxide that ends a real window. The cycles ended sooner only where they repeated exactly, or were very slow to integrate. Any others are marked as still changing if their deposit varied by over 5% plus 0.005 atoms a nm² in the last 30, unless they swing. A swing's mean can depend on the time steps. Bare foreign adatoms that are under 1e-20 a site name no solid, unless the face also holds islands of them, or bare carbon chains.", "crowding": "A fragment's binding weakens as in DFT's layers of it, or of one with the same two or more atoms other than H, and steeply beyond the densest, which a small cell can make too sharp for a large ligand. Any other, and NH3, is raised by the layer's spreading pressure times its van der Waals footprint, and if it's volatile by at most its binding. Any attraction in DFT's layers is left out, unless single atoms gather into islands. A gas with a calculated vapour pressure counts as volatile above 1e-4 Pa, a sharp switch that can itself start or stop the growth. Only this cycle's own layers lend their curves, so another cycle on this face may crowd the same fragment differently. A molecule that may lie on top of the layer takes almost no room, so one that evaporates slowly can pile up past a layer. A metal complex's saddle is raised as its reactants are, and any other by the mean of its two sides. There are no hydrogen bonds between unlike species, so NH3 and H2O are hindered too much. In 5678 of our rev-vdW-DF2 calculations of a fragment or a saddle in a layer of another, made after this rule was chosen, the mean rise was 0.52 eV, and 0.80 eV by this rule, whose mean error was 0.50 eV (77% of the rises' mean size). 40% of those layers were of O, CO, Cl or F, and 75% on pure metals. A full layer can jam, since a step's products need their whole size in it, which can give a false lack of growth. Growth can be very sensitive to those sizes: making one residue 7% smaller cut one cycle's a hundredfold, and giving fragments that differ only in H their own sizes, in place of one, moved some onsets by over 200 K, in several functionals alike. The model also assumes that H crowds only H, that bare metal atoms crowd only each other, that a co-reactant's own O, N, halogen, Si, B, Al or Zn species crowd only each other (but for O beside a halide or oxide precursor), and that all the rest crowd each other. In DFT's layers those groups do crowd each other. The assumption stands in for a real layer's defects and for reactions on top of it, so the groups' amounts can add up to more than a real face holds. One further run has a single group. Where a layer was calculated in two cells, and its lone fragment binds more strongly in the wider one than in the narrower, that gain is left out, as is any smaller repulsion."}, "checks_against_measurements": ["This model missed our pass mark against published processes (70% of each outcome right, and temperatures within 50 K, better than guessing their median and 75% in order). So did an earlier version, whose cases guided its changes. It ran at its own doses, on flat faces, and is fitted to no case, but wasn't built blind to any. Growth counted, self-limited or not, at any temperature that the paper tried, unless one foreign solid stayed favoured. The figures are rev-vdW-DF2's. Its new cases are too few for a pass. Of 6 processes that grew the metal, it grew it in 3, but all of those are just old cases with one more dose. In 6 that grew an oxide or a nitride, it grew no metal, but nothing else either. For 7 precursors, its temperatures of decomposition were a mean 219 K from the published ones (42% of the absolute temperature; +162 K with its sign), or 120 K (23%; +40 K) if their carbon can become graphite, against 85 K for guessing their median. Many of the published ones are only upper bounds, and one is disputed. On the old cases, which are no test of the changes, it grew the metal in 19 of the 24 that did (RPBE in 4, and rev-vdW-DF2 in 2 if every adsorbate crowds every other), and wrongly in 3 of the 11 that didn't. It was off by 78 K (16%; +58 K) in 18 lowest reported temperatures of growth, against 47 K for guessing, and by 267 K (50%; +255 K) in 8 of decomposition, or 126 K (24%; +37 K) with graphite, against 86 K. Temperatures outside 50 to 650 °C count as those ends, and without graphite 9 of the 15 precursors didn't decompose below 650 °C. Most of the processes that grew the metal burn the ligands of Ru, Rh or Ir, and none confirms the model's growth from a chloride, or of a silicide or an aluminide.", "The model also missed our pass mark on published processes for Co, Cu, Ni, Pt, W and four nitrides, with no silicide or aluminide among them. They were listed beforehand, but the model was then changed after runs on closely related cycles, and a few weren't calculated. In rev-vdW-DF2 it grew the metal in 13 of 15 that did (7 if every adsorbate crowds every other, and 4 in RPBE), though two of those were only a Cu precursor's own decomposition. The count stayed at 13 until more of nitrogen's steps were added, which made it 14, but that came after these results had been seen, so the gain is no test. It grew the metal in just 2 of 12 more that had been set aside as poorer tests. It grew a conducting nitride in 2 of 10 that did, and only from 450 °C. Of 28 that gave an oxide, another nitride or nothing, it wrongly grew the conductor in 11 (4 with that crowding), and nothing in 14. With O₂ or O₃ as the only co-reactant, all 12 processes of Co, Cu, Ni and W really gave oxides, but it gave the metal in 7. It was off by a mean 122 K (23% of the absolute temperature; +89 K with its sign) in 11 lowest reported temperatures of growth, most of all on the nitrides, against 79 K for guessing their median. In 11 temperatures of decomposition, many only bounds and none on Cu or Ni, it was off by 264 K (51%; +264 K), or 135 K (26%; +84 K) with graphite, against 66 K. Those figures count as 650 °C the 2 that didn't grow below that, and the 7 that didn't decompose (1 with graphite).", "Against the tabulated enthalpies of 26 whole reactions of 12 precursors (halides, carbonyls and RuO₄), for each molecule of precursor, the mean absolute error was 1.57 eV (47% of the mean size) in rev-vdW-DF2, 1.59 (47%) in r²SCAN+rVV10, 1.94 (57%) in optB88-vdW and 1.76 (52%) in RPBE. Every one was too far uphill in every method, so the methods' spread doesn't show this error. VASP repeated three of them in all but RPBE, and was a further 0.05 to 0.36 eV uphill (2% to 13% of the error). In rev-vdW-DF2, 93 differences between them of over 0.3 eV (5.1 on average) were 15% off, and 95% had the right sign. So rev-vdW-DF2 missed our pass mark (0.5 eV and 15%). For 3 that burn two precursors' ligands, the mean absolute error was 5.53 eV (8.9% of the mean size) in rev-vdW-DF2, 4.46 (7.1%) in r²SCAN+rVV10, 5.67 (9.1%) in optB88-vdW and 4.88 (7.8%) in RPBE. So rev-vdW-DF2 missed our pass mark (the same).", "Against 15 barriers of small molecules on Ru, Rh, Ir and NiAl, derived from measurements (three are those of functionals that match molecular beams, one of them RPBE), the mean absolute error was 0.41 eV (46% of the mean size) in rev-vdW-DF2, 0.50 (55%) in r²SCAN+rVV10, 0.35 (39%) in optB88-vdW and 0.16 (18%) in RPBE. On average rev-vdW-DF2 put the 7 from the gas 0.56 eV (77%) too low, the 5 splittings on the surface 0.29 eV (31%) too low and the 3 recombinations 0.28 eV (22%) too high. In rev-vdW-DF2, 29 differences between them of over 0.2 eV (0.87 on average) were 58% off, and 86% had the right sign. So rev-vdW-DF2 missed our pass mark (0.2 eV and 25%, with differences under 50% off and 85% right in sign). RPBE met it. Trends between faces are barely tested. No measured case had a halogen, a precursor or a large ligand, or was on Mo or a silicide.", "Against 9 binding energies of H, O and small molecules on Ru, Rh and Ir, derived from measurements, the mean absolute error was 0.33 eV (29% of the mean size) in rev-vdW-DF2, 0.49 (43%) in r²SCAN+rVV10, 0.33 (29%) in optB88-vdW and 0.29 (25%) in RPBE. In rev-vdW-DF2, all of them were too strong. RPBE's error is mostly that of NH₃ and two alkanes, which it binds too weakly or not at all. In rev-vdW-DF2, 7 differences between them of over 0.2 eV (0.61 on average) were 25% off, and 100% had the right sign. So rev-vdW-DF2 missed our pass mark (0.2 eV and 25%, with differences under 50% off and 85% right in sign). Trends between faces are barely tested. No measured case had a halogen, a precursor or a large ligand, or was on Mo or a compound."], "this_network": {"fragments": 72, "steps": {"with a saddle": 100, "with no saddle on their lowest proposed path": 2, "with an estimated top": 4}, "layers": 13}, "how_steps_are_given": "Each functional's list is the reaction energy and the barrier (electronic, in eV), and log10 of the rate constant per second at 200, 300 and 400 °C. All are for the bare face, and count from reactants that lie apart, so crowding changes them. A rate is the constant times each reactant's coverage, and a landing's is for one site at its dose's pressure. The bonds and the prefactor are rev-vdW-DF2's, and the prefactor goes with the electronic barrier at 300 °C. The lists of fastest steps rank only scissions, chosen transfers and desorption, and not additions or most other reverse steps, which may be faster.", "cycle": {"simulation": "rev-vdW-DF2's at 375 °C", "outcome": "self-limited growth", "its last cycle's balance for each Co atom, to two figures, without traces but with side reactions, which an endless supply of gas can make huge": "CoCp(CO)2(g) + 2.2e+06 HCOOH(g) → Co(s) + 2.2e+06 CO2(g) + 0.05 C2H2(g) + 1600 CO(g) + 2.2e+06 H2(g) + 1600 H2O(g)", "route": "One closed route along that cycle's net flows, for one unit of Co. Others run beside it, so its net reaction needn't be the balance.", "net": {"reaction": "CoCp(CO)2(g) + 5 HCOOH(g) → Co(s) + 12 CO(g) + 15/2 H2(g)", "electronic energy, and free energy at 200, 300 and 400 °C with each gas at 1 bar, in eV": {"rev-vdW-DF2": [13.43, 2.35, 0.47, -1.41], "r²SCAN+rVV10": [14.36, 3.27, 1.4, -0.48], "optB88-vdW": [12.49, 1.4, -0.48, -2.36], "RPBE": [11.49, 0.4, -1.47, -3.36]}, "agreement": "The functionals disagree on the sign at 300 °C, where they differ by up to 2.87 eV, or 301% of its mean size.", "by_other_methods": {"about": "Enthalpy at 298 K, partly from measurement. The gases and the solid's free atoms are in each method, in Gaussians, with rev-vdW-DF2's vibrations. The atoms condense by their elements' measured enthalpies of sublimation (CRC Handbook, 2000), and a compound forms from its elements in rev-vdW-DF2. It has no spin–orbit coupling, whose lowering of a heavy atom would put deposition further downhill. No rate or simulation uses it. Against the tabulated enthalpies of 12 reductions of gaseous halides and oxides by H₂, the mean absolute error was 0.46 eV (20% of the mean size) in ωB97M-V, 0.55 (23%) in ωB97M(2) and 0.35 (15%) in CCSD(T). So ωB97M-V missed our pass mark (0.5 eV and 15%). On the 26 reactions by which the slabs' methods were checked, the mean absolute error was 0.72 eV (21% of the mean size) in ωB97M-V, 0.85 (25%) in ωB97M(2) and 0.32 (9.4%) in CCSD(T). On the 3 that burn ligands, the mean absolute error was 1.68 eV (2.7% of the mean size) in ωB97M-V, 1.68 (2.7%) in ωB97M(2) and 0.32 (2.1%) in CCSD(T) (on the 1 that gave a value). No scored case had Rh or Ir. The double hybrid ωB97M(2) can break down on Ni and Co complexes: it gives 4.0 eV for Ni(CO)4 → Ni + 4 CO, over twice CCSD(T)'s 1.9. No scored case had Co.", "enthalpy_at_25_°C_eV": {"ωB97M-V": 7.15, "ωB97M(2)": 9.85}}}, "doses": [{"dose": "CoCp(CO)2", "sum": "CoCp(CO)2(g) → Co(s) + CCHCC* + 2 CO(g) + 2 H2(g) + C*", "steps": [{"step": "CoCp(CO)2(g) → CoCp(CO)2*", "rev-vdW-DF2": [-2.57, 0.0, 3.8, 3.7, 3.7], "r²SCAN+rVV10": [-2.7, 0.0, 3.8, 3.7, 3.7], "optB88-vdW": [-2.45, 0.0, 3.8, 3.7, 3.7], "RPBE": [-0.46, 0.0, 2.6, 1.9, 1.4]}, {"step": "CoCp(CO)2* → CoCp(CO)* + CO*", "rev-vdW-DF2": [-0.28, 0.16, 11.4, 11.7, 11.9], "r²SCAN+rVV10": [-0.15, 0.21, 10.9, 11.3, 11.5], "optB88-vdW": [-0.33, 0.13, 11.7, 12.0, 12.1], "RPBE": [-0.56, 0.12, 11.9, 12.1, 12.2], "bonds_at_the_saddle": "Co–C 2.24 Å", "log10_prefactor": 13.1}, {"step": "CoCp(CO)* → Co(Cp)* + CO*", "rev-vdW-DF2": [0.2, 0.35, 9.2, 9.9, 10.4], "r²SCAN+rVV10": [0.2, 0.41, 8.5, 9.3, 9.9], "optB88-vdW": [0.16, 0.29, 9.8, 10.4, 10.8], "RPBE": [0.03, 0.27, 10.1, 10.6, 11.0], "bonds_at_the_saddle": "Co–C 2.51 Å", "log10_prefactor": 13.0}, {"step": "Co(Cp)* → Co* + (Cp)*", "rev-vdW-DF2": [0.11, 0.52, 7.3, 8.1, 8.6], "r²SCAN+rVV10": [0.1, 0.55, 7.0, 7.9, 8.5], "optB88-vdW": [0.24, 0.66, 5.8, 6.9, 7.6], "RPBE": [0.72, -0.3, 1.8, 3.3], "bonds_at_the_saddle": "Co–C 2.63 Å", "log10_prefactor": 12.6}, {"step": "(Cp)* → CHCHCHCHCH*", "rev-vdW-DF2": [0.26, 0.79, 4.8, 6.2, 7.1], "r²SCAN+rVV10": [0.16, 0.94, 3.3, 4.9, 6.0], "optB88-vdW": [0.36, 0.86, 4.1, 5.6, 6.6], "RPBE": [0.47, 0.93, 3.3, 4.9, 6.1], "bonds_at_the_saddle": "C–C 2.02 Å", "log10_prefactor": 13.1}, {"step": "CHCHCHCHCH* → CHCHCHCHC* + H*", "rev-vdW-DF2": [-0.18, 0.32, 10.5, 11.0, 11.4], "r²SCAN+rVV10": [0.11, 0.69, 6.6, 7.8, 8.6], "optB88-vdW": [-0.21, 0.32, 10.5, 11.0, 11.4], "RPBE": [-0.18, 0.37, 10.0, 10.6, 11.0], "bonds_at_the_saddle": "C–H 1.63 Å", "log10_prefactor": 13.9}, {"step": "CHCHCHCHC* → CHCHCCHC* + H*", "rev-vdW-DF2": [0.07, 0.57, 8.5, 9.3, 9.9], "r²SCAN+rVV10": [0.12, 0.66, 7.5, 8.5, 9.2], "optB88-vdW": [0.15, 0.66, 7.5, 8.5, 9.2], "RPBE": [0.22, 0.74, 6.7, 7.8, 8.6], "bonds_at_the_saddle": "C–H 1.63 Å", "log10_prefactor": 14.3}, {"step": "CHCHCCHC* → CHCCHC* + CH*", "rev-vdW-DF2": [0.11, 1.13, 1.8, 3.9, 5.3], "r²SCAN+rVV10": [0.35, 1.35, -0.5, 1.9, 3.6], "optB88-vdW": [0.16, 1.21, 1.0, 3.2, 4.7], "RPBE": [0.17, 1.21, 0.9, 3.1, 4.7], "bonds_at_the_saddle": "C–C 1.97 Å", "log10_prefactor": 13.8}, {"step": "CHCCHC* → CCHCC* + H*", "rev-vdW-DF2": [0.37, 1.17, 2.4, 4.4, 5.8], "r²SCAN+rVV10": [0.25, 1.31, 0.9, 3.1, 4.7], "optB88-vdW": [0.38, 1.19, 2.2, 4.2, 5.6], "RPBE": [0.41, 1.26, 1.5, 3.6, 5.1], "bonds_at_the_saddle": "C–H 1.69 Å", "log10_prefactor": 14.7}, {"step": "CO* → CO(g)", "times": "2", "rev-vdW-DF2": [1.79, 1.79, -2.8, 0.4, 2.6], "r²SCAN+rVV10": [1.69, 1.69, -1.8, 1.2, 3.3], "optB88-vdW": [1.71, 1.71, -2.0, 1.0, 3.2], "RPBE": [1.22, 1.22, 3.2, 5.3, 6.8], "log10_prefactor": 16.1}, {"step": "CH* → C* + H*", "rev-vdW-DF2": [0.28, 1.03, 3.3, 5.1, 6.3], "r²SCAN+rVV10": [0.4, 1.22, 1.3, 3.4, 4.9], "optB88-vdW": [0.33, 1.09, 2.7, 4.5, 5.9], "RPBE": [0.44, 1.2, 1.6, 3.6, 5.1], "bonds_at_the_saddle": "C–H 1.66 Å", "log10_prefactor": 14.2}, {"step": "2 H* → H2*, with no saddle by assumption", "times": "2", "note": "Many starts of H2* fell apart as they relaxed on the learned potential PET-MAD, so the simulation lets it split and rejoin with no saddle, beside any path that has one. DFT didn't test that.", "reaction_energy_eV": {"rev-vdW-DF2": 0.81, "r²SCAN+rVV10": 0.94, "optB88-vdW": 0.78, "RPBE": 0.78}}, {"step": "H2* → H2(g)", "times": "2", "rev-vdW-DF2": [0.29, 0.29, 11.6, 12.0, 12.3], "r²SCAN+rVV10": [0.34, 0.34, 11.0, 11.6, 11.9], "optB88-vdW": [0.22, 0.22, 12.4, 12.7, 12.9], "RPBE": [0.02, 0.02, 13.0, 13.1, 13.1], "log10_prefactor": 14.6}, {"step": "Co* → Co(s)", "reaction_energy_eV": {"rev-vdW-DF2": -1.03, "r²SCAN+rVV10": -0.95, "optB88-vdW": -0.98, "RPBE": -0.94}}]}, {"dose": "HCOOH", "sum": "5 HCOOH(g) + CCHCC* + C* → 10 CO(g) + 11/2 H2(g)", "steps": [{"step": "HCOOH(g) → HCOOH*", "times": "5", "rev-vdW-DF2": [-0.65, 0.0, 5.1, 5.0, 5.0], "r²SCAN+rVV10": [-0.79, 0.0, 5.1, 5.0, 5.0], "optB88-vdW": [-0.69, 0.0, 5.1, 5.0, 5.0], "RPBE": [-0.04, 0.0, 1.8, 1.9, 2.0]}, {"step": "CCHCC* → CHC* + C2*", "rev-vdW-DF2": [0.23, 1.18, 1.1, 3.3, 4.8], "r²SCAN+rVV10": [0.07, 1.17, 1.2, 3.4, 4.9], "optB88-vdW": [0.24, 1.2, 0.9, 3.1, 4.6], "RPBE": [0.28, 1.25, 0.4, 2.7, 4.3], "bonds_at_the_saddle": "C–C 1.99 Å", "log10_prefactor": 13.7}, {"step": "HCOOH* → HCOO* + H*", "times": "5", "rev-vdW-DF2": [-0.85, 0.36, 11.1, 11.5, 11.8], "r²SCAN+rVV10": [-0.94, 0.41, 10.6, 11.1, 11.4], "optB88-vdW": [-0.87, 0.37, 11.1, 11.5, 11.8], "RPBE": [-0.61, 0.47, 10.0, 10.6, 11.0], "bonds_at_the_saddle": "O–H 1.48 Å", "log10_prefactor": 14.7}, {"step": "HCOO* → HCO* + O*", "times": "5", "rev-vdW-DF2": [0.15, 0.84, 3.9, 5.4, 6.4], "r²SCAN+rVV10": [0.22, 0.85, 3.8, 5.3, 6.3], "optB88-vdW": [0.22, 0.89, 3.4, 4.9, 6.0], "RPBE": [0.51, 1.14, 0.7, 2.7, 4.2], "bonds_at_the_saddle": "O–C 1.80 Å", "log10_prefactor": 12.7}, {"step": "HCO* → CO* + H*", "times": "10", "rev-vdW-DF2": [-1.08, 0.18, 11.8, 12.1, 12.3], "r²SCAN+rVV10": [-1.0, 0.28, 10.7, 11.2, 11.5], "optB88-vdW": [-1.05, 0.18, 11.8, 12.0, 12.3], "RPBE": [-1.19, 0.15, 12.1, 12.3, 12.5], "bonds_at_the_saddle": "C–H 1.12 Å", "log10_prefactor": 13.6}, {"step": "C2* + H* → CHC*", "rev-vdW-DF2": [-0.48, 0.74, 5.9, 7.3, 8.3], "r²SCAN+rVV10": [-0.34, 0.94, 3.8, 5.6, 6.8], "optB88-vdW": [-0.49, 0.76, 5.7, 7.1, 8.1], "RPBE": [-0.53, 0.78, 5.5, 7.0, 8.0], "bonds_at_the_saddle": "C–H 1.69 Å", "log10_prefactor": 13.9}, {"step": "CHC* + H* → C2H2*", "times": "2", "rev-vdW-DF2": [-0.25, 0.68, 6.4, 7.6, 8.5], "r²SCAN+rVV10": [-0.32, 0.85, 4.6, 6.2, 7.3], "optB88-vdW": [-0.28, 0.7, 6.2, 7.5, 8.4], "RPBE": [-0.34, 0.73, 5.9, 7.2, 8.2], "bonds_at_the_saddle": "C–H 1.68 Å", "log10_prefactor": 13.6}, {"step": "C2H2* → 2 CH*", "times": "2", "rev-vdW-DF2": [0.46, 1.21, 0.8, 3.0, 4.5], "r²SCAN+rVV10": [1.15, 1.6, -3.4, -0.5, 1.6], "optB88-vdW": [0.42, 1.21, 0.8, 3.0, 4.5], "RPBE": [0.56, 1.28, 0.0, 2.4, 4.0], "bonds_at_the_saddle": "C–C 1.89 Å", "log10_prefactor": 13.6}, {"step": "CO* → CO(g)", "times": "10", "values": "as above"}, {"step": "C* + H* → CH*", "rev-vdW-DF2": [-0.28, 0.75, 5.6, 7.0, 8.0], "r²SCAN+rVV10": [-0.4, 0.82, 4.9, 6.4, 7.5], "optB88-vdW": [-0.33, 0.76, 5.5, 7.0, 8.0], "RPBE": [-0.44, 0.75, 5.6, 7.0, 8.0], "bonds_at_the_saddle": "C–H 1.66 Å", "log10_prefactor": 13.7}, {"step": "CH* + O* → HCO*", "times": "5", "rev-vdW-DF2": [0.82, 1.47, -2.3, 0.4, 2.4], "r²SCAN+rVV10": [0.61, 1.36, -1.2, 1.3, 3.1], "optB88-vdW": [0.83, 1.5, -2.7, 0.1, 2.1], "RPBE": [0.67, 1.46, -2.2, 0.5, 2.4], "bonds_at_the_saddle": "C–O 1.78 Å", "log10_prefactor": 13.3}, {"step": "2 H* → H2*, with no saddle by assumption", "times": "11/2", "values": "as above"}, {"step": "H2* → H2(g)", "times": "11/2", "values": "as above"}]}]}, "competing_reactions": {"fastest_steps_of_each_reactant_and_ligand": {"CoCp(CO)2*": [{"step": "CoCp(CO)2* → CoCp(CO)* + CO*", "values": "as above"}, {"step": "CoCp(CO)2* → Co(cyclo[CCHCHCHCH])(CO)2* + H*", "rev-vdW-DF2": [-0.09, 0.84, 5.9, 7.3, 8.2], "r²SCAN+rVV10": [-0.01, 0.93, 5.1, 6.5, 7.6], "optB88-vdW": [0.01, 0.95, 4.8, 6.3, 7.4], "RPBE": [0.47, 1.12, 3.0, 4.9, 6.1], "bonds_at_the_saddle": "C–H 1.59 Å", "log10_prefactor": 14.7}, {"step": "CoCp(CO)2* → Co(CO)2* + (Cp)*", "note": "Its top isn't a converged saddle, but is held where a learned potential's was.", "rev-vdW-DF2": [-0.07, 1.1, 3.2, 4.6], "r²SCAN+rVV10": [0.06, 1.29, 0.4, 2.6, 4.2], "optB88-vdW": [-0.01, 1.28, 0.5, 2.7, 4.3], "RPBE": [0.21, 1.73, -4.3, -1.2, 0.9], "log10_prefactor": 13.9}, {"step": "CoCp(CO)2* → CoCp(CO)2(g)", "rev-vdW-DF2": [2.57, 2.57, -8.3, -3.6, -0.3], "r²SCAN+rVV10": [2.7, 2.7, -9.7, -4.7, -1.3], "optB88-vdW": [2.45, 2.45, -7.0, -2.5, 0.6], "RPBE": [0.46, 0.46, 13.0, 13.1, 13.1], "log10_prefactor": 19.0}], "HCOOH*": [{"step": "HCOOH* → HCOO* + H*", "values": "as above"}, {"step": "HCOOH* → HCOOH(g)", "rev-vdW-DF2": [0.65, 0.65, 9.8, 10.9, 11.6], "r²SCAN+rVV10": [0.79, 0.79, 8.3, 9.6, 10.6], "optB88-vdW": [0.69, 0.69, 9.4, 10.6, 11.4], "RPBE": [0.04, 0.04, 13.0, 13.1, 13.1], "log10_prefactor": 16.6}, {"step": "HCOOH* → COOH* + H*", "rev-vdW-DF2": [-0.44, 0.35, 8.7, 9.2, 9.6], "r²SCAN+rVV10": [-0.53, 0.27, 9.5, 9.9, 10.2], "optB88-vdW": [-0.35, 0.44, 7.7, 8.4, 8.9], "RPBE": [-0.12, 0.72, 4.7, 6.0, 6.8], "bonds_at_the_saddle": "C–H 1.22 Å", "log10_prefactor": 12.3}], "(Cp)*": [{"step": "(Cp)* → CHCHCHCHCH*", "values": "as above"}, {"step": "(Cp)* → cyclo[CCHCHCHCH]* + H*", "rev-vdW-DF2": [0.62, 1.12, 3.0, 4.9, 6.2], "r²SCAN+rVV10": [0.69, 1.36, 0.4, 2.7, 4.4], "optB88-vdW": [0.66, 1.16, 2.5, 4.5, 5.8], "RPBE": [0.69, 1.21, 2.0, 4.0, 5.5], "bonds_at_the_saddle": "C–H 1.81 Å", "log10_prefactor": 14.7}], "CO*": [{"step": "CO* → CO(g)", "values": "as above"}, {"step": "CO* → C* + O*", "rev-vdW-DF2": [0.54, 2.28, -11.9, -7.7, -4.8], "r²SCAN+rVV10": [0.79, 2.39, -13.0, -8.7, -5.6], "optB88-vdW": [0.55, 2.31, -12.1, -7.9, -5.0], "RPBE": [0.97, 2.62, -15.5, -10.7, -7.3], "bonds_at_the_saddle": "C–O 1.80 Å", "log10_prefactor": 12.4}]}, "the_precursor_alone": {"about": "One dose and purge of the precursor on the clean face at 400 °C, in rev-vdW-DF2's simulation.", "gases_given_off_less_taken_up_per_nm2": {"CO(g)": 6.7, "H2(g)": 6.7, "CoCp(CO)2(g)": -3.4, "C2H2(g)": 0.14, "CpH(g)": 0.016}, "left_on_each_nm2": {"C*": 4.0, "CCHCC*": 3.1}, "one_of_its_routes": "CoCp(CO)2(g) → Co(s) + CCHCC* + 2 CO(g) + 2 H2(g) + C*", "steps": [{"step": "CoCp(CO)2(g) → CoCp(CO)2*", "values": "as above"}, {"step": "CoCp(CO)2* → CoCp(CO)* + CO*", "values": "as above"}, {"step": "CoCp(CO)* → Co(Cp)* + CO*", "values": "as above"}, {"step": "Co(Cp)* → Co* + (Cp)*", "values": "as above"}, {"step": "(Cp)* → CHCHCHCHCH*", "values": "as above"}, {"step": "CHCHCHCHCH* → CHCHCHCHC* + H*", "values": "as above"}, {"step": "CHCHCHCHC* → CHCHCCHC* + H*", "values": "as above"}, {"step": "CHCHCCHC* → CHCCHC* + CH*", "values": "as above"}, {"step": "CHCCHC* → CCHCC* + H*", "values": "as above"}, {"step": "CO* → CO(g)", "times": "2", "values": "as above"}, {"step": "CH* → C* + H*", "values": "as above"}, {"step": "2 H* → H2*, with no saddle by assumption", "times": "2", "values": "as above"}, {"step": "H2* → H2(g)", "times": "2", "values": "as above"}, {"step": "Co* → Co(s)", "values": "as above"}]}, "by_thermodynamics": {"about": "Each reactant's most favourable overall reaction by itself or with the film, whatever its rate, among the calculated solids and this network's gases, by rev-vdW-DF2's free energy at 300 °C.", "CoCp(CO)2": {"reaction": "CoCp(CO)2(g) → Co(s) + 19/4 C(s) + CO2(g) + 5/4 CH4(g)", "electronic energy, and free energy at 200, 300 and 400 °C with each gas at 1 bar, in eV": {"rev-vdW-DF2": [-3.09, -3.58, -3.67, -3.76], "r²SCAN+rVV10": [-3.39, -3.88, -3.97, -4.06], "optB88-vdW": [-3.12, -3.61, -3.7, -3.79], "RPBE": [-2.35, -2.84, -2.94, -3.02]}, "agreement": "The functionals agree on the sign at 300 °C, where they differ by up to 1.03 eV, or 29% of its mean size."}, "HCOOH": {"reaction": "HCOOH(g) → 3/4 CO2(g) + 1/4 CH4(g) + 1/2 H2O(g)", "electronic energy, and free energy at 200, 300 and 400 °C with each gas at 1 bar, in eV": {"rev-vdW-DF2": [-0.48, -0.78, -0.84, -0.9], "r²SCAN+rVV10": [-0.51, -0.81, -0.87, -0.93], "optB88-vdW": [-0.5, -0.8, -0.86, -0.92], "RPBE": [-0.62, -0.92, -0.98, -1.04]}, "agreement": "The functionals agree on the sign at 300 °C, where they differ by up to 0.14 eV, or 16% of its mean size."}}, "decomposition_in_the_gas": {"method": "Single points in Gaussian bases in our DFT code, on PBE0-D3(BJ) structures, for the single steps that a search with the learned potential OrbMol-v2 found likeliest. Saddles have transition-state theory's rates, and bonds that break without one a ceiling, from rejoining at every collision. The rates are for 10 Pa of the vapour in 100 Pa of N2, and are forward ones alone, so less is lost where the products rejoin. Surfaces, chains and routes of several steps aren't counted, and can be far faster. Against 5 measured rates of silanes' and aluminium alkyls' eliminations at high pressure, the rates were off by a mean factor of 18.1 in ωB97M-V, 19.8 in PBE0-D3(BJ) and 86.0 in r²SCAN-D4. As free-energy barriers, in ωB97M-V, 8 differences between them of over 0.2 eV (0.68 on average) were 29% off, and 100% had the right sign. So ωB97M-V missed our pass mark (tenfold, with differences under 50% off and 85% right in sign). No transition metal's rate was checked, nor the slowing at low pressure. These rates aren't in the simulation.", "CoCp(CO)2": {"fastest_at_400_°C": "CoCp(CO)2 → CoCp(CO) + CO", "doubts": ["Some of these results are doubtful; see the notes after them."], "log10 of a ceiling on the calculated channels' forward rate per second at 200, 300 and 400 °C": {"ωB97M-V": [4.1, 5.4, 6.0], "PBE0-D3(BJ)": [2.8, 4.5, 5.5], "r²SCAN-D4": [-2.6, 1.0, 3.4], "ωB97M(2)": [-14.5, -8.8, -4.8], "CCSD(T)": [-1.1, 2.2, 4.2]}, "notes_on_the_results": {"doubts": ["The fastest channel, CoCp(CO)2 → CoCp(CO) + CO, needs a change of spin, so its real rate may be lower by many powers of ten.", "ωB97M-V's energy of CoCp(CO)2 → CoCp(CO) + CO is 66 kJ/mol below CCSD(T)'s 187 (both electronic), so the main value is unsure.", "The energy of CoCp(CO)2 → CoCp(CO) + CO by ωB97M(2) lies 108 kJ/mol outside the other functionals' 121 to 201 (all electronic). Either side may be wrong."]}}, "HCOOH": {"fastest_at_400_°C": "HCOOH → H2O + CO", "log10 of the calculated channels' forward rate per second at 200, 300 and 400 °C": {"ωB97M-V": [-18.4, -13.1, -9.4], "PBE0-D3(BJ)": [-18.0, -12.8, -9.1], "r²SCAN-D4": [-16.7, -11.7, -8.2], "ωB97M(2)": [-18.3, -13.0, -9.3], "CCSD(T)": [-18.4, -13.1, -9.3]}}}}, "simulated_growth": {"about": "Simulated every 25 °C. Growth is the metal's atoms a nm² in the last cycle, and counts from 0.15. It's unlimited, as in chemical vapour deposition, if it's over 30 or if a dose of the precursor by itself still deposits over a quarter as much after 200 to 1,900 s of it, on the shared steps, which lack any traps or routes that this cycle's add. That deposit may then still be changing, by tenfold or more. What one reactant deposits otherwise is named at about that share, and etching is a net loss of the metal. Such rates assume an endless supply of gas. Self-limited growth needn't be saturated, since the cycle may clear the residues that stop a reactant by itself. A window is where growth is self-limited, the metal's share of the deposit is within 9 at.% of the film's, the precursor doesn't go on depositing with its residues, and no foreign solid is named. One is named only if it's favoured at the end of every dose (in unlimited growth, of the precursor's), among the elements and the incomplete set of compounds, nearly all binary, that were calculated. The face also has to hold over one atom a nm² of each of its foreign elements, even if only in whole ligands, so a solid may be favoured within a window too. Of several, the one that gains most for each of its atoms is named, though another may be more stable. Where the cycles swing, and no solid passes that test in all of them, one that passes it in over half of them is named. All four functionals put every checked deposition from a halide, a carbonyl or RuO4 too far uphill, by about half of its enthalpy's mean size, so a lack of growth, or etching, may be false even where they agree.", "doubt": "With no Hubbard U, rev-vdW-DF2 forms CoO from its elements with a static energy of -1.58 eV, 32% less in size than r²SCAN+rVV10's -2.33, so it may miss an oxide. The precursor's carbon has no sink in the model's main runs, so any that stays shuts the face, and limits the growth by assumption. A lack of deposition by the precursor alone, or a window's upper end, is therefore no sign that it's stable. In the other limit, if its carbon can also become graphite with no barrier, which may be too easy, the precursor alone first goes on depositing at 225 °C in rev-vdW-DF2. Only bare C atoms and chains become graphite, so any other fragments can jam the face, and delay that by over 100 K. At 325 °C in optB88-vdW the cycles don't settle, but swing, and their mean is given. Such swings need the model's uniform layer, and may not be real. Whether rev-vdW-DF2 has a window rests on which adsorbates are assumed to crowd each other.", "rev-vdW-DF2": {"outcomes": {"50 to 300 °C": "no growth of Co, with solid C favoured", "325 to 650 °C": "self-limited growth"}, "°C": [100, 150, 200, 250, 300, 350, 400], "Co in a cycle": [0, 0, 0, 0, 0, 3.4, 3.4], "Co from the precursor alone, with no sink for its carbon": [0, 0, 0, 0, 0, 0, 0], "Co from the precursor alone, if its residues can form solids, and its carbon graphite, with no barrier": [0, 0, 0.018, 4.1, 6.5, 16, 150], "where_the_layer_swings_from_cycle_to_cycle_so_that_the_last_ones'_mean_is_given": "325 °C", "C left in broken ligands by its first dose": [9.5, 17, 17, 17, 16, 16, 16], "at_300_°C_where_the_cycles_give_no_growth": {"left_on_each_nm2": {"CCHCC*": 3.6, "C*": 2.3, "O*": 1.7}, "most_limiting_step": "The face is still slowly filling with O, of which the doses remove less than they bring."}}, "r²SCAN+rVV10": {"outcomes": {"50 °C": "no growth of Co", "75 to 425 °C": "self-limited growth, with solid C favoured", "450 to 650 °C": "self-limited growth"}, "°C": [100, 150, 200, 250, 300, 350, 400], "Co in a cycle": [4.9, 11, 9.2, 1.8, 5.1, 4.4, 3.6], "Co from the precursor alone, with no sink for its carbon": [0, 0, 0, 0, 0, 0, 0], "Co from the precursor alone, if its residues can form solids, and its carbon graphite, with no barrier": [0, 0, 0, 0.029, 6.4, 10, 55], "still_changing_in_the_last_cycle": "225 to 250 °C", "C left in broken ligands by its first dose": [11, 18, 18, 18, 17, 17, 17], "at_50_°C_where_the_cycles_give_no_growth": {"left_on_each_nm2": {"CO*": 9.3, "H*": 7.4, "O*": 4.7, "CCHCHCHC*": 0.054}, "most_limiting_step": "CO* → CO(g), in the dose and purge of HCOOH. Its barrier on the bare face is 1.69 eV. Made ten times faster both ways, it raises the growth a few cycles later from 0.07 to 0.35, the most of 14 tried that pile up no residue. Over the last 20 of 200 more cycles the mean growth is 0.35 with that haste, and 0.07 without."}}, "optB88-vdW": {"outcomes": {"50 to 300 °C": "no growth of Co, with solid C favoured", "325 to 350 °C": "self-limited growth, with solid C favoured", "375 to 650 °C": "self-limited growth"}, "°C": [100, 150, 200, 250, 300, 350, 400], "Co in a cycle": [0, 0, 0, 0, 0.0053, 3.4, 3.4], "Co from the precursor alone, with no sink for its carbon": [0, 0, 0, 0, 0, 0, 0], "Co from the precursor alone, if its residues can form solids, and its carbon graphite, with no barrier": [0, 0, 0, 0.14, 4.4, 17, 150], "where_the_layer_swings_from_cycle_to_cycle_so_that_the_last_ones'_mean_is_given": "325 °C", "C left in broken ligands by its first dose": [10, 17, 17, 17, 17, 16, 16], "at_300_°C_where_the_cycles_give_no_growth": {"left_on_each_nm2": {"O*": 3.9, "CCHCC*": 3.8, "C*": 1.5}, "most_limiting_step": "HCOOH* → COOH* + H*, in the dose and purge of HCOOH. Its barrier on the bare face is 0.44 eV. Made ten times faster both ways, it raises the growth a few cycles later from 0.0053 to 0.83, the most of 3 tried that pile up no residue. Over the last 20 of 200 more cycles the mean growth is 0.88 with that haste, and 0.065 without."}}, "RPBE": {"outcomes": {"50 to 75 °C": "no growth of Co", "100 to 350 °C": "no growth of Co, with solid C favoured", "375 to 500 °C": "self-limited growth, with solid C favoured", "525 to 650 °C": "self-limited growth"}, "°C": [100, 150, 200, 250, 300, 350, 400], "Co in a cycle": [0.01, 0.011, 0.011, 0.013, 0.029, 0.12, 0.42], "Co from the precursor alone, with no sink for its carbon": [0, 0.023, 0.014, 0.015, 0, 0, 0], "Co from the precursor alone, if its residues can form solids, and its carbon graphite, with no barrier": [0, 0.023, 0.014, 0.079, 0.82, 3.6, 32], "C left in broken ligands by its first dose": [0.02, 1.2, 10, 8.2, 7.4, 8.8, 9.8], "at_350_°C_where_the_cycles_give_no_growth": {"left_on_each_nm2": {"CCHCC*": 2.8, "C*": 1.6, "C2*": 0.56, "CCHCHCHC*": 0.083}, "most_limiting_step": "C2H2* → C2H2(g), in the dose and purge of HCOOH. Its barrier on the bare face is 2.08 eV. Made ten times faster both ways, it raises the growth a few cycles later from 0.12 to 0.53, the most of 17 tried that pile up no residue. Over the last 20 of 200 more cycles the mean growth is 0.53 with that haste, and 0.12 without."}}, "rev-vdW-DF2, if every adsorbate crowds every other": {"50 to 350 °C": "no growth of Co, with solid C favoured", "375 to 450 °C": "self-limited growth, with solid C favoured", "475 to 650 °C": "self-limited growth"}}, "one_simulated_cycle": {"about": "Cycle 4 of rev-vdW-DF2's simulation at 375 °C, on each nm². Only the largest amounts are given.", "doses": [{"dose": "CoCp(CO)2", "gases_given_off_less_taken_up": {"CO(g)": 6.9, "H2(g)": 6.7, "CoCp(CO)2(g)": -3.4, "C2H2(g)": 0.17, "CpH(g)": 0.024, "CO2(g)": 0.011}, "left_after_its_purge": {"C*": 4.0, "O*": 4.0, "CCHCC*": 3.1}}, {"dose": "HCOOH", "gases_given_off_less_taken_up": {"HCOOH(g)": -7500000, "H2(g)": 7400000, "CO2(g)": 7400000, "CO(g)": 5500, "H2O(g)": 5500, "C2H4(g)": 0.021}, "left_after_its_purge": {"O*": 4.1}}]}, "simulated_window_up_to_400_°C": {"rev-vdW-DF2": "325 to 400 °C", "r²SCAN+rVV10": "none", "optB88-vdW": "375 to 400 °C", "RPBE": "none", "agreement": "The functionals disagree on whether there is one.", "rev-vdW-DF2, if every adsorbate crowds every other": "none", "what the precursor's own deposition leaves of each window if its carbon can also become graphite with no barrier": {"rev-vdW-DF2": "none", "optB88-vdW": "none"}, "caveat": "Within rev-vdW-DF2's window, a long dose of the precursor by itself favours solid C. It might go on decomposing on that solid, which the model can't show, so a real window may end far lower.", "solids_within_a_cycle": "At 375 °C rev-vdW-DF2 favours solid C after CoCp(CO)2, by 1.11 eV an atom. The model keeps such atoms on top, for another dose to remove, so a real film may be less pure, or that solid.", "self-limited growth, without the window's other conditions": {"rev-vdW-DF2": "325 to 400 °C", "r²SCAN+rVV10": "75 to 400 °C", "optB88-vdW": "325 to 400 °C", "RPBE": "375 to 400 °C"}}}